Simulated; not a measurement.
{"formula": "Zn3O(SO4)2", "space_group": "P2_1/m", "property": "point defect", "of": {"defect": "C on O's site", "site": ["O", "2e", 0.6333, 0.25, 0.2556]}, "method": {"name": "DD-RSH-CAM supercell at one k-point, with the atoms held where r²SCAN left them after a search in PBEsol, and corrected for its size", "program": "VASP 6.6.1, with our DFT code for the band gap and the permittivities, and pydefect 0.10.1 for the correction", "known_error": "Four deep acceptors' levels were 0.4 to 1.2 eV deeper than measured."}, "notes": ["Charges from +2 to −2 were calculated, in a supercell of 84 atoms whose images lie 9.9 Å apart. There, at one mean-value k-point, away from Γ, VASP relaxed 21 defect structures with PBEsol, and then, with r²SCAN, the best at each charge that the defect held. A relaxation stops, often at its first step in the second functional, once it is predicted to gain under 4 meV more in the first or 8 meV in the second, and that gain is counted. One that runs out of steps may have up to 50 meV left. The size correction (after Kumagai and Oba) uses a static permittivity of 7.2 to 14.0 by axis. Of two sites it is on the one that is lowest at a charge of −2, by 0.26 eV in PBEsol. Its other charges were started only there, and on another site its levels may differ. Of the seven sites that O has, only three were calculated.", "Only the nearest neighbours are listed, so longer bonds may be left out.", "In our tests on nine oxides of Zn, Cd or main-group metals, DD-RSH-CAM's gap was always wider than the measured one, by 0.7 eV on average. So this gap may be too wide, and levels may lie nearer one edge or both than is given.", "The remaining notes are on the crystal's structure and ground state.", "The gap in r²SCAN is typically 20 to 30% too narrow, by our tests."], "caution": "Some of these results are doubtful; see the notes after them.", "structure": {"cell": {"a": 7.397, "b": 6.651, "c": 7.934, "beta": 117.83}, "sites": [["Zn", "2a", 0, 0, 0], ["Zn", "2e", 0.1662, 0.25, 0.7778], ["Zn", "2e", 0.3743, 0.25, 0.2572], ["S", "2e", 0.5556, 0.25, 0.7143], ["S", "2e", 0.8489, 0.25, 0.3], ["O", "2e", 0.1301, 0.25, 0.008], ["O", "2e", 0.3983, 0.25, 0.5135], ["O", "2e", 0.4529, 0.25, 0.8351], ["O", "2e", 0.6333, 0.25, 0.2556], ["O", "2e", 0.9775, 0.25, 0.506], ["O", "4f", 0.1085, 0.5698, 0.7869], ["O", "4f", 0.3108, 0.5703, 0.2422]], "relaxed_in": "r²SCAN", "starting_structure": "a measured one from the Crystallography Open Database"}, "values": {"host_band_gap_eV": 8.34, "stable_charges": [2, 1, 0, -1, -2], "transition_levels": [{"charges": "+2/+1", "above_valence_band_eV": 3.49, "below_conduction_band_eV": 4.86}, {"charges": "+1/0", "above_valence_band_eV": 4.1, "below_conduction_band_eV": 4.25}, {"charges": "0/-1", "above_valence_band_eV": 5.26, "below_conduction_band_eV": 3.09}, {"charges": "-1/-2", "above_valence_band_eV": 6.39, "below_conduction_band_eV": 1.96}]}, "ground_state": {"method": "r²SCAN", "program": "our DFT code", "energy_above_hull_meV_per_atom": 6, "magnetic_order": "none"}, "notes_on_the_results": {"notes": ["VASP then ran DD-RSH-CAM on six of the defect's structures and on the perfect cell, with the atoms held. Those are the states that were stable in r²SCAN or might become so, and the hybrid hasn't tested any other charge. The valence-band top is the perfect cell's highest level, moved by r²SCAN's step from its k-point to the true top, and the gap of 8.3 eV is DD-RSH-CAM's by our DFT code. DD-RSH-CAM's share of exact exchange falls from 100% at short range to 36% at long range, which is the inverse of the crystal's electronic permittivity, and is half way between at 0.3 Å.", "As the Fermi level rises through the gap, the defect's charge goes from +2 to +1, then 0, then −1, then −2. (+2/+1) lies 3.49 eV above the valence-band top and 4.86 eV below the conduction-band bottom. (+1/0) lies 4.10 eV above the valence-band top and 4.25 eV below the conduction-band bottom. (0/−1) lies 5.26 eV above the valence-band top and 3.09 eV below the conduction-band bottom. (−1/−2) lies 6.39 eV above the valence-band top and 1.96 eV below the conduction-band bottom.", "Counting from the valence-band top, the study from r²SCAN's energies, in HSE06's gap of 5.6 eV, has (+2/+1) at 1.74 eV; (+1/0) at 2.39 eV; (0/−1) at 4.04 eV; (−1/−2) at 4.23 eV. That puts (+2/+1) 3.87 eV, (+1/0) 3.23 eV, (0/−1) 1.58 eV and (−1/−2) 1.38 eV below HSE06's conduction-band bottom. That study's energy at a charge of −1 isn't plain r²SCAN's, whose self-interaction tends to spread a carrier. The trapped hole's energy is taken from its orbital, as calculated in the same structure without that carrier.", "At a charge of −2, it has 1 S at 1.57 Å and 2 Zn at 1.91 to 1.96 Å, where O had 1 S at 1.46 Å and 1 Zn at 1.92 Å, and lies 1.0 Å off the site, and one O atom has moved 1.2 Å away from the defect's site. At a charge of −1, with one unpaired electron and 75% of the atoms' spin on one C, it has 1 S at 1.65 Å and 2 Zn at 1.95 to 2.01 Å, where O had 1 S at 1.46 Å and 1 Zn at 1.92 Å, and lies 1.0 Å off the site, and one O atom has moved 1.2 Å away from the defect's site. At a charge of 0, it has 1 O at 1.21 Å and 1 Zn at 2.04 Å, where O had 1 S at 1.46 Å and 1 Zn at 1.92 Å (of which 1 S is now 1.95 Å away), and lies 0.7 Å off the site, and one O atom has moved 1.2 Å off its site. At a charge of +1, with one unpaired electron and 88% of the atoms' spin on one S and three O, it has 1 O at 1.15 Å and 1 Zn at 2.07 Å, where O had 1 S at 1.46 Å and 1 Zn at 1.92 Å (of which 1 S is now 2.28 Å away), and lies 0.9 Å off the site, and one O atom has moved 1.2 Å off its site. At a charge of +2, it has 1 O at 1.13 Å and 1 Zn at 2.11 Å, where O had 1 S at 1.46 Å and 1 Zn at 1.92 Å (of which 1 S is now 2.61 Å away), and lies 1.3 Å off the site, and one O atom has moved 1.4 Å off its site.", "At a charge of +2, DD-RSH-CAM leaves a force of 3.5 eV/Å, net of any in the perfect cell, on an atom, so that state might gain up to some tenths of an eV by relaxing. With self-interaction taken out, the study in r²SCAN traps a hole 4.23 eV from the valence-band top, at a charge of −1. Methods can differ by half an eV or more on such a carrier, even on one structure.", "At a charge of +2 at least one starting structure didn't settle, or rearranged the whole cell, and is left out. It didn't settle on every site, so a lower one may have been missed."]}, "run_times": {"this_property": ["Our DFT code, r²SCAN DFPT permittivity and Born charges with their ground state (28 atoms, 36 k-points, further k-points of its own for the field's response): 20 s on 16 vCPUs (AMD EPYC).", "Our DFT code, RPA@r²SCAN dielectric matrix at one q-point with its ground state (28 atoms, 2 k-points, 1,440 empty bands, 150 eV screening cutoff): 44 s on 16 vCPUs (AMD EPYC).", "Our DFT code, DD-RSH-CAM single point (28 atoms, 20 k-points): 1.9 min on 16 vCPUs (AMD EPYC).", "Our DFT code, r²SCAN single point (28 atoms, 36 k-points): 11 s on 4 vCPUs (AMD EPYC).", "Our DFT code, HSE06 single point (28 atoms, 20 k-points): 59 s on 16 vCPUs (AMD EPYC).", "Our DFT code, r²SCAN single point with band energies (28 atoms, 64 k-points, bands at 4 k-points): 9 s on 16 vCPUs (AMD EPYC).", "Our DFT code, r²SCAN DFPT Γ-point phonons, permittivity and Born charges with their ground state (28 atoms, 36 k-points, further k-points of its own for the field's response): 91 s on 16 vCPUs (AMD EPYC).", "pydefect, finite-size charge corrections, 27 runs: 2 to 6 s each on 4 vCPUs (AMD EPYC), summing to 68 s.", "Its runs, timed or not, include those on the perfect crystal, and the semilocal search for the defect's structures."]}}